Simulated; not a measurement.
{"reaction": "Co(CO)2(NO)(py) → Co(CO)2(NO) + pyridine", "what": "Loss of py from dicarbonyl(nitrosyl)(pyridine)cobalt as a neutral molecule, in the gas", "ligands": {"CO": "carbonyl", "NO": "nitrosyl", "py": "pyridine"}, "about": "Each species is calculated as one uncharged molecule in vacuum, in its lowest form found, whatever its form in a real solid, liquid or vapour. Molecules are chosen to fill series, and some have never been made.", "series": ["Loss of L from Co(CO)2(NO)L as a neutral molecule, in the gas"], "method": {"program": "The DFT code, in Gaussian basis sets, with all electrons and scalar relativity (X2C).", "structures": "Shapes, conformers and spins were searched with the learned potential OrbMol-v2. The lowest few of each spin were then relaxed in PBE0-D3(BJ), which also gave the harmonic vibrations. That used x2c-TZVPPall on C and H, and the energies' basis on other atoms.", "energies": "Single points on those structures, each with a search for lower electronic states, in x2c-TZVPPall (quadruple zeta from K on) with added diffuse functions, and with no counterpoise correction. Open shells are unrestricted, and so is a singlet where that lowers it. Each species has the spin that is lowest in ωB97M-V, which is the main method. ωB97M(2) is a double hybrid. Its second-order term can fail badly for a partly filled d shell, above all in the first row.", "thermal_terms": "An ideal gas at 1 bar, of rigid rotors with PBE0-D3(BJ)'s unscaled harmonic vibrations. The entropy of modes under about 100 cm⁻¹ is damped by Grimme's formula. Only one conformer counts, so entropies and free energies of floppy molecules are rough. All the methods share these terms, and the spin–orbit shift.", "charges_and_bond_orders": "Intrinsic charges and spin populations come from the DFT code's own form of intrinsic atomic orbitals, and bond orders are Wiberg–Mayer indices in similar orbitals.", "spin_orbit_coupling": "Only degenerate radicals' first-order lowering is counted, from their PBE0 orbitals, or for a free atom from the DFT code's built-in PBE atom."}, "check_against_measurements": "On 25 measured binding enthalpies of neutral ligands (mostly CO on transition metals, and amines and ethers on group 13), ωB97M-V is off by a mean of 13 kJ/mol (12%), and misses the marks that were set beforehand. Its changes between like molecules are 52% off, and 23 of the 27 clear ones have the right sign. The other methods' mean errors are PBE0-D3(BJ) 14% (a miss), r²SCAN-D4 17% (a miss), ωB97M(2) 27% (a miss), CCSD(T) 9.9% on 18. CCSD(T)'s leaves out 2 cases with a free Cu atom or opposed spins, withheld by a rule made after this check showed that such values can be far off.", "check_of_the_search": "Of 139 random reactions that were searched again, with 2.5 times the effort and other random starts, 0 of 263 species and 2 of 32 saddles came out over 4 kJ/mol lower. The largest fall in a barrier was 41 kJ/mol (13%). The reaction enthalpies moved by a mean of 0.1 kJ/mol (0.04%). That leaves out 1 whose repeat hadn't ended.", "doubts": ["Some of these results are doubtful; see the notes after them."], "products_less_reactants": {"enthalpy_at_298_K_kJ_per_mol": {"ωB97M-V": 103.1, "PBE0-D3(BJ)": 109.1, "r²SCAN-D4": 129.2, "ωB97M(2)": 144.7}, "agreement": "The 4 values agree on its sign. They span 42 kJ/mol, or 40% of ωB97M-V's.", "no_value": {"CCSD(T)": "A species has opposed spins, which this run wasn't set up to hold."}, "its_parts_kJ_per_mol": {"ωB97M-V electronic energy": 110.1, "spin–orbit shift": 0.0, "PBE0-D3(BJ) zero-point energy": -6.0, "heating to 298 K": -1.0}, "PBE0-D3(BJ)_entropy_at_298_K_J_per_mol_K": 170, "ωB97M-V_Gibbs_energy_at_1_bar_kJ_per_mol": {"298 K": 52, "500 K": 15, "700 K": -21}, "D3(BJ)_dispersion's_part_of_PBE0's_value_kJ_per_mol": 15.3}, "the_broken_bond_in_PBE0-D3(BJ)": {"ligand": "py", "distances_Å": {"Co–N": 2.048}, "bond_order": 0.23, "relaxed_force_constant_N_per_m": 109, "ligand's_intrinsic_charge_e": 0.11, "ligand's_Bader_charge_e": 0.09, "electronic_energy_to_part_the_unrelaxed_fragments_kJ_per_mol": 124, "their_relaxation_afterwards_kJ_per_mol": {"the rest": -7, "the ligand": -1}}, "ceilings_on_the_rate": {"method": "A rough ceiling, as no path was searched: the equilibrium constant, times the rate at which the two products would rejoin if every collision of hard spheres 5 Å across did so, and at most kT/h. A barrier to rejoining, a change of spin or the need to line up makes the real rate lower, perhaps by powers of ten. It's the forward rate alone, in the high-pressure limit, so a small molecule at a reactor's pressure can be far slower, and a surface far faster. The rates aren't checked against measurements, and an error of 10 kJ/mol changes one 8-fold at 300 °C. The methods share their entropies, whose error can be tenfold too, and isn't in the spread.", "200 °C": {"log10_of_the_rate_per_s": {"ωB97M-V": 7.5, "PBE0-D3(BJ)": 6.8, "r²SCAN-D4": 4.6, "ωB97M(2)": 2.9}, "spread_across_methods_in_powers_of_ten": 4.6, "in_ωB97M-V": {"set_by": "the products' parting", "ΔH_kJ_per_mol": 101, "log10_of_the_prefactor_of_exp(−ΔH/RT)_per_s": 18.6}}, "300 °C": {"log10_of_the_rate_per_s": {"ωB97M-V": 9.5, "PBE0-D3(BJ)": 9.0, "r²SCAN-D4": 7.1, "ωB97M(2)": 5.7}, "spread_across_methods_in_powers_of_ten": 3.8, "in_ωB97M-V": {"set_by": "the products' parting", "ΔH_kJ_per_mol": 99, "log10_of_the_prefactor_of_exp(−ΔH/RT)_per_s": 18.5}}, "400 °C": {"log10_of_the_rate_per_s": {"ωB97M-V": 10.9, "PBE0-D3(BJ)": 10.5, "r²SCAN-D4": 8.9, "ωB97M(2)": 7.7}, "spread_across_methods_in_powers_of_ten": 3.2, "in_ωB97M-V": {"set_by": "the products' parting", "ΔH_kJ_per_mol": 98, "log10_of_the_prefactor_of_exp(−ΔH/RT)_per_s": 18.5}}}, "species": [{"species": "Co(CO)2(NO)(py)", "name": "dicarbonyl(nitrosyl)(pyridine)cobalt", "formula": "C7H5CoN2O3", "spin": "singlet", "⟨S²⟩_in_ωB97M-V": 0.981, "starts_relaxed": {"by the learned potential": 24, "by DFT, until clearly higher": 3}, "in_PBE0-D3(BJ)": {"bonds_to_the_centre": [{"ligand": "CO", "count": 2, "distances_Å": {"Co–C": 1.798}, "bond_order": 0.75, "relaxed_force_constant_N_per_m": 234, "ligand's_intrinsic_charge_e": -0.22}, {"ligand": "NO", "count": 1, "distances_Å": {"Co–N": 1.686}, "bond_order": 0.91, "relaxed_force_constant_N_per_m": 289, "ligand's_intrinsic_charge_e": -0.42}, {"ligand": "py", "count": 1, "distances_Å": {"Co–N": 2.048}, "bond_order": 0.23, "relaxed_force_constant_N_per_m": 109, "ligand's_intrinsic_charge_e": 0.11}], "angles_degrees": {"C–Co–C": [103], "C–Co–N": [101, 119], "N–Co–N": [112]}, "centre's_charge_e": {"intrinsic": 0.75, "Bader": 0.8}, "centre's_intrinsic_spin_population": 1.29, "dipole_moment_D": 6.5, "highest_filled_level_eV": -5.79, "orbital_gap_eV": 3.96, "zero_point_energy_kJ_per_mol": 301.4, "entropy_at_298_K_J_per_mol_K": 481, "strongest_harmonic_infrared_bands_[cm⁻¹,km/mol]": [[476, 42], [717, 48], [1847, 998], [2087, 1169], [2138, 593]], "atoms_Å": "Co 0.000 0.000 0.000; C -1.043 -1.083 -0.986; O -1.688 -1.735 -1.663; C -1.093 1.384 0.354; O -1.770 2.285 0.518; N 1.564 0.321 -0.540; O 2.631 0.560 -0.953; C 1.164 -1.294 2.373; C 1.247 -1.959 3.582; C 0.078 -2.319 4.230; C -1.132 -1.996 3.638; C -1.125 -1.331 2.427; N -0.001 -0.982 1.797; H 2.054 -0.996 1.834; H 2.218 -2.186 4.001; H 0.108 -2.840 5.179; H -2.074 -2.253 4.102; H -2.050 -1.061 1.933"}}, {"species": "Co(CO)2(NO)", "name": "dicarbonyl(nitrosyl)cobalt", "formula": "C2CoNO3", "spin": "singlet", "⟨S²⟩_in_ωB97M-V": 1.048, "starts_relaxed": {"by the learned potential": 16, "by DFT, until clearly higher": 6}, "in_PBE0-D3(BJ)": {"bonds_to_the_centre": [{"ligand": "CO", "count": 2, "distances_Å": {"Co–C": 1.808}, "bond_order": 0.74, "relaxed_force_constant_N_per_m": 226, "ligand's_intrinsic_charge_e": -0.16}, {"ligand": "NO", "count": 1, "distances_Å": {"Co–N": 1.682}, "bond_order": 0.94, "relaxed_force_constant_N_per_m": 304, "ligand's_intrinsic_charge_e": -0.35}], "angles_degrees": {"C–Co–C": [108], "C–Co–N": [121]}, "centre's_charge_e": {"intrinsic": 0.67, "Bader": 0.75}, "centre's_intrinsic_spin_population": 1.34, "dipole_moment_D": 1.57, "highest_filled_level_eV": -6.55, "orbital_gap_eV": 3.68, "zero_point_energy_kJ_per_mol": 61.1, "entropy_at_298_K_J_per_mol_K": 370, "strongest_harmonic_infrared_bands_[cm⁻¹,km/mol]": [[396, 42], [469, 74], [1877, 1024], [2114, 1407], [2177, 461]], "atoms_Å": "Co 0.000 0.000 0.000; C -0.309 1.130 -1.377; O -0.464 1.918 -2.178; C 1.664 -0.680 -0.195; O 2.744 -1.023 -0.256; N -0.623 0.320 1.529; O -0.992 0.613 2.592"}}, {"species": "pyridine", "name": "pyridine", "formula": "C5H5N", "smiles": "c1ccncc1", "spin": "singlet"}], "notes_on_the_results": {"doubts": ["In ωB97M-V, Co(CO)2(NO)(py) is a mixture of spins (⟨S²⟩ is 0.98, against 0.00 for a pure singlet), and its energy isn't corrected for that.", "The DFT code warned of Co(CO)2(NO)(py) in r²SCAN-D4 (changed spin), so that method's value is less sure.", "In ωB97M-V, Co(CO)2(NO) is a mixture of spins (⟨S²⟩ is 1.05, against 0.00 for a pure singlet), and its energy isn't corrected for that.", "The DFT code warned of Co(CO)2(NO) in r²SCAN-D4 (changed spin), so that method's value is less sure."]}, "run_times": ["search over shapes, conformers and spins, with the learned potential OrbMol-v2, 3 runs (7 to 18 atoms): 12 to 153 s each on 4 vCPUs (AMD EPYC).", "PBE0-D3(BJ) relaxations and vibrations, in the DFT code (18 atoms): 1,955 s on 8 vCPUs (AMD EPYC).", "single points in four functionals, with PBE0's charges and bond orders, in the DFT code (18 atoms): 705 s on 8 vCPUs (AMD EPYC).", "PBE0-D3(BJ) relaxations and vibrations, in the DFT code, 2 runs (7 to 11 atoms): 23 to 2,019 s each on 4 vCPUs (AMD EPYC).", "single points in four functionals, with PBE0's charges and bond orders, in the DFT code, 2 runs (7 to 11 atoms): 44 to 264 s each on 4 vCPUs (AMD EPYC).", "CCSD(T) in a triple-zeta basis, and MP2 in a quadruple-zeta one, in the DFT code, 2 runs (18 atoms): 72 to 86 s each on one H100.", "CCSD(T) in a triple-zeta basis, and MP2 in a quadruple-zeta one, in the DFT code, 2 runs (7 atoms): 243 to 324 s each on 8 vCPUs (AMD EPYC).", "CCSD(T) in a triple-zeta basis, and MP2 in a quadruple-zeta one, in the DFT code (11 atoms): 17 s on 16 vCPUs (AMD EPYC).", "PBE0-D3(BJ) single points of the two unrelaxed fragments, in the DFT code (7 atoms): 43 s on 8 vCPUs (AMD EPYC)."]}